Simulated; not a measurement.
{"formula": "CeCu2Si2", "space_group": "I4/mmm", "property": "relaxed structure and ground state", "method": {"name": "optB86b-vdW", "program": "VASP 6.6.1", "in_general": "The crystal is relaxed with density functional theory in VASP, a plane-wave PAW code, using optB86b-vdW, a nonlocal van der Waals functional, with spin. DFT starts from a learned potential's guess (PET-MAD or PET-OMat) where that lies near the starting structure, and from the starting structure too where the guess goes far. A few collinear magnetic orders are tried wherever a moment survives, and the relaxation keeps the starting symmetry unless such an order lowers it. All this is at 0 K, for perfectly ordered crystals, without zero-point energy, spin–orbit coupling or a Hubbard U. VASP gives the energies, forces and stresses, and our own optimiser moves the atoms and the cell, with the stress corrected for the finite cutoff.", "caveats": ["A partly filled f shell can have several states, which VASP didn't search, so this one may not be the lowest. We haven't tested this functional against measurements on such crystals."]}, "notes": ["Ce's 4f electrons are in the valence. Functionals often place such levels poorly, and we haven't tested optB86b-vdW on them.", "A partly filled f shell can have several states, which VASP didn't search, so this one may not be the lowest. We haven't tested this functional against measurements on such crystals."], "values": {"volume_Å3_per_atom": 16.21, "density_g_per_cm3": 6.63, "formation_energy_eV_per_atom": -0.564, "band_gap_eV": 0.0, "magnetic_order": "antiferromagnetic", "net_spin_moment_μB_per_formula_unit": 0.0, "largest_atomic_spin_moment_μB": 0.45}, "structure": {"cell": {"a": 4.073, "c": 9.772}, "sites": [["Ce", "2a", 0, 0, 0], ["Cu", "4d", 0, 0.5, 0.25], ["Si", "4e", 0, 0, 0.3791]], "relaxed_in": "optB86b-vdW", "starting_structure": "a measured one from the Crystallography Open Database", "before_relaxation": {"space_group": "I4/mmm", "cell": {"a": 4.092, "c": 9.91}, "sites": [["Ce", "2a", 0, 0, 0], ["Cu", "4d", 0, 0.5, 0.25], ["Si", "4e", 0, 0, 0.3794]]}}, "measured": ["Measured at 198 K: a = 4.092 Å and c = 9.910 Å (Cao et al., Crystal Growth & Design, 2011; COD 4500157). The relaxed volume is 2.3% smaller. In the measured cell, the relaxed fractional coordinates put every atom within 0.01 Å of its measured place."], "notes_on_the_results": {"notes": ["Relaxed CeCu₂Si₂: space group I4/mmm, 5 atoms in the primitive cell, 16.21 Å³ per atom, 6.63 g/cm³", "Neighbours: Ce has 8 Si at 3.11 Å and 8 Cu at 3.18 Å [2 more Si at 3.70 Å]. Cu has 4 Si at 2.40 Å, 4 Cu at 2.88 Å and 4 Ce at 3.18 Å. Si has 1 Si at 2.36 Å, 4 Cu at 2.40 Å and 4 Ce at 3.11 Å [1 more Ce at 3.70 Å].", "Formation energy: −0.564 eV per atom, from fcc Ce (space group Fm-3m), fcc Cu (space group Fm-3m) and Si (space group Fd-3m).", "Magnetism: undecided, since the lowest states are too close to rank with confidence. One has a net moment of 0.3 μB per formula unit, and the results here are for another, which is antiferromagnetic, with no net moment. Spins are parallel out to 4.07 Å, and opposed in all of the Ce–Ce pairs at 5.67 Å and in none at 5.76 Å. The spins form alternating (001) layers, 4.9 Å apart. The moments within atomic spheres, whose radii are about 0.4 of each atom's shortest bond and so grow with it, are Ce ±0.45 μB. DFT often gives a metal weak moments that the real one lacks, so these may not be real.", "This is the lowest state found from five collinear starts. On the structure relaxed from parallel spins, rougher runs with fewer k-points give the states these energies in meV per Ce, by the share of Ce–Ce pairs that are opposed: this order (none at 4.07 Å and all at 5.67 Å), −4.7; half at 4.07 Å and half at 5.67 Å, −3.4; no moments, −1.7; all at 4.07 Å and half at 5.67 Å (0.3 μB on Ce), −1.2; parallel (0.3 μB on Ce), 0. With the full k-points, and relaxed only where that promised a gain, this state lies 3.8 meV per Ce below parallel spins. This order promised next to none, so its structure is the one to which the parallel start relaxed.", "Band gap (optB86b-vdW): none, so it is a metal. The density of states at the Fermi level, averaged over about 0.1 eV, is 0.87 per eV per atom."]}, "run_times": {"this_calculation": ["VASP, optB86b-vdW single point, 9 runs: from 27 s (5 atoms, 288 k-points, light settings) to 5.0 min (10 atoms, 144 k-points, spin-polarised, light settings) on 16 vCPUs, summing to 17 min.", "The learned potential PET-OMat, finite-difference Hessian to precondition DFT's relaxation (5 atoms): 11 s on 4 vCPUs (Intel Xeon).", "VASP, optB86b-vdW relaxation (5 atoms, 243 k-points, spin-polarised, 4 steps): 2.9 min on 16 vCPUs (AMD EPYC).", "VASP, optB86b-vdW single point with band energies (10 atoms, 288 k-points, bands at 91 k-points, spin-polarised): 4.5 min on 16 vCPUs (Intel Xeon).", "Together these used 6.5 vCPU-hours."]}}